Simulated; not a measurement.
{"formula": "Cs3NpF6", "space_group": "C2/m", "property": "relaxed structure and formation energy", "method": {"name": "r²SCAN+U (U = 1 eV on Np)", "program": "dft", "known_error": "On 18 oxides and halides of Np and Pu in our tests, each left out of the fit of its elements' energies, it missed measured formation enthalpies by 0.04 eV per atom on average, but, partly against estimated enthalpies, it put some halides 0.05 to 0.27 too low."}, "notes": ["A learned potential took the relaxation's first steps, and DFT finished it. No distortion of lower symmetry was looked for, except any that an order of spins or orbitals brings, so the crystal may be unstable against one.", "The values with spin–orbit coupling rest on a further run, with no atom moved and the spins started along c. All the others leave it out.", "The hull is built from a list of measured and predicted phases of these elements, in the same method. Most of those were relaxed by a learned potential and then loosely by DFT, which in a few left the potential's cell as it was.", "The energies of the metals with a U, and of O₂, F₂ and Cl₂, each have a shift that is fitted to measured formation enthalpies.", "In our tests on halides, partly against estimated enthalpies, the method favoured trivalent Np too much, by up to 0.25 eV per atom, which bears on the energy above the hull.", "A label such as Cs1 counts that element's sites, in the structure's order.", "The formation energy is relative to bcc Cs, Np's fitted energy and F₂'s fitted energy.", "The moments on neptunium are the spins alone, without the orbital moment, which opposes the spin and is usually as large or larger. The real moments on neptunium, and their order, may be quite different, or they may vanish.", "Neptunium has no stable isotope, so this crystal is radioactive.", "The formation energy isn't corrected for spin–orbit coupling.", "In our tests on NpO₂ and PuO₂, the gap in r²SCAN+U was 0.9 to 1.4 eV too narrow (against the measured gaps in McCleskey et al., J. Appl. Phys. 113, 013515, 2013).", "With spin–orbit coupling a gap in r²SCAN+U is usually too narrow, so it needn't be nearer the real one than the gap without.", "r²SCAN+U can choose the wrong magnetic order, or give one to a crystal that really has none."], "caution": "Some of these results are doubtful; see the notes after them.", "values": {"formation_energy_eV_per_atom": -3.388, "energy_above_hull_meV_per_atom": 16, "band_gap_eV": 1.55, "gap_is_direct": false, "least_direct_gap_eV": 1.56, "density_g_per_cm3": 4.9, "volume_Å3_per_atom": 25.41, "magnetic_order": "ferromagnetic", "kind_of_order_is_decided_in_this_method": false, "net_moment_μB_per_formula_unit": 4.0, "band_gap_with_spin_orbit_eV": 1.23, "dimensions_of_bonding": 3, "is_polar": false, "nearest_neighbours_Å": {"Np–F": 2.32, "Cs–F": 2.91}, "neighbours": {"Cs1": "6 F (4 at 2.91 and 2 at 2.98 Å) [CsF₆ octahedron, angles 82 to 98°]", "Cs2": "7 F (5 at 2.97 to 3.04 and 2 at 3.64 Å) [2 more F at 4.07 Å]", "Np": "6 F at 2.32 Å [NpF₆ octahedron, angles 87 to 93°]", "F1": "1 Np at 2.32 Å and 4 Cs (1 at 2.97, 1 at 2.98 and 2 at 3.64 Å)", "F2": "1 Np at 2.32 Å and 3 Cs (1 at 2.91, 1 at 3.00 and 1 at 3.04 Å)"}, "lowest_mixture_of_other_formulas": [{"formula": "CsF", "space_group": "Fm-3m", "share_of_atoms": 0.6, "formation_energy_eV_per_atom": -2.867, "structure_is_from": "the Materials Project"}, {"formula": "NpF3", "space_group": "P6_3cm", "share_of_atoms": 0.4, "formation_energy_eV_per_atom": -4.209, "structure_is_by_analogy": true}], "energy_above_that_mixture_meV_per_atom": 16}, "structure": {"cell": {"a": 12.201, "b": 7.009, "c": 7.187, "beta": 124.23}, "sites": [["Cs", "2a", 0, 0, 0], ["Cs", "4i", 0.2476, 0, 0.7274], ["Np", "2d", 0, 0.5, 0.5], ["F", "4i", 0.2871, 0, 0.1751], ["F", "8j", 0.0708, 0.2734, 0.3551]], "relaxed_in": "r²SCAN+U (U = 1 eV on Np)", "before_relaxation": {"source": "a calculated one from the Alexandria database", "space_group": "C2/m", "cell": {"a": 12.19, "b": 7.084, "c": 7.245, "beta": 123.9}, "sites": [["Cs", "2a", 0, 0, 0], ["Cs", "4i", 0.2456, 0, 0.7277], ["Np", "2d", 0, 0.5, 0.5], ["F", "4i", 0.291, 0, 0.1784], ["F", "8j", 0.0667, 0.2729, 0.355]]}}, "notes_on_the_results": {"notes": ["Learned potentials relaxed some other structures of this formula and put them higher, and DFT didn't calculate them. The nearest is in space group I4/mmm, and is estimated to lie about 90 meV per atom higher.", "The relaxed crystal is itself among the listed phases, one from Alexandria.", "The magnetic order is undecided, since the lowest states are too close to rank with confidence. The spins lie 7.0 Å or more apart and hardly couple, so they would be paramagnetic at all but the lowest temperatures.", "The gap depends on the order: in r²SCAN+U and on the same k-points, another state, with opposed spins and no net moment, has a gap that is 0.05 eV wider.", "Occupations of the f shells' natural orbitals, out of 1 for each spin, with U = 1 eV on Np: Np, majority 1.00 × 4, 0.04 × 2, 0.01 and minority 0.04 × 2, 0.03, 0.01 × 3, 0.00. These 5f orbitals are found without spin–orbit coupling, which would mix them, so the real states are combinations of them.", "The electrons with a U may settle in several states, and this is the lowest that a search found in this cell.", "The band gap is indirect, from the zone-boundary point k = (1, 0, 0) to Γ. Both edges of the gap belong to the majority spin. The least direct gap within one spin lies at Γ. Here k is in the reciprocal axes of the conventional cell."]}, "run_times": {"relaxation_and_ground_state": ["The learned potential PET-OMat, first guess at the structure, which DFT may not use (10 atoms): 11 s on 4 vCPUs (AMD EPYC).", "r²SCAN+U single point, 11 runs (spin-polarised): from 21 s (10 atoms, 3×3×3 k-mesh, light settings) to 74 s (10 atoms, 48 k-points) on 4 vCPUs (Intel Xeon), summing to 6.8 min.", "r²SCAN+U single point, 5 runs (spin-polarised): from 13 s (20 atoms, 16 k-points, light settings) to 40 s (20 atoms, 81 k-points) on 16 vCPUs (Intel Xeon), summing to 2.3 min.", "r²SCAN+U search for the lowest filling of the orbitals, 2 runs (10 atoms, 2×2×2 k-mesh, spin-polarised, light settings): 14 to 28 s each on 4 vCPUs (Intel Xeon).", "r²SCAN+U relaxation (10 atoms, 48 k-points, spin-polarised, 6 steps): 62 s on 16 vCPUs (Intel Xeon).", "r²SCAN+U single point with band energies, 2 runs (10 atoms, 162 k-points, spin-polarised): 32 s (bands at 18 k-points) and 40 s (bands at 89 k-points) on 16 vCPUs (Intel Xeon).", "r²SCAN+U single point with band energies (10 atoms, 3×3×3 k-mesh, bands at 14 k-points, spin-polarised): 50 s on 4 vCPUs (Intel Xeon).", "r²SCAN+U+SOC single point with band energies, 2 runs (10 atoms, 3×3×3 k-mesh): 1.7 min (bands at 14 k-points) and 5.1 min (with a search for the band edges over many further k-points) on 16 vCPUs (Intel Xeon).", "Together these used 3.6 vCPU-hours."]}}